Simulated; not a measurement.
{"formula": "Sr5GaGe2", "space_group": "I4/mcm", "property": "magnetic ground state among collinear orders", "method": {"name": "r²SCAN", "program": "dft", "known_error": "On metals with no moment on V to Ni or in an f shell in our tests, it told rightly whether a magnet has a net moment or is an antiferromagnet in 4 of 7, gave moments to 7 of 18 that have no magnetic order, and made weak magnets' moments several times too large. Its competing phases and elements may have used any of our builds. Put on one zero, their energies agreed within 0.13 meV per atom in nine of ten, but about one magnetic run in fifty ended in another state."}, "notes": ["The moments are spins alone, and a site's is that within a sphere whose radius is about 0.4 of its atom's shortest bond."], "caution": "Some of these results are doubtful; see the notes after them.", "structure": {"cell": {"a": 8.214, "c": 16.16}, "sites": [["Sr", "4c", 0, 0, 0], ["Sr", "16l", 0.1765, 0.6765, 0.1374], ["Ga", "4a", 0, 0, 0.25], ["Ge", "8h", 0.3879, 0.8879, 0]], "relaxed_in": "r²SCAN", "starting_structure": "a calculated one from the Alexandria database"}, "values": {"magnetic_order": "antiferromagnetic", "kind_of_order_is_decided_in_this_method": true, "net_moment_μB_per_formula_unit": 0.0, "site_moments_μB": {"Ga": [0.46, -0.46]}, "list_of_orders": [{"order": "the ground state's order (spins opposed in none of the Ga–Ga pairs at 5.81 Å and all at 8.08 Å)", "energy_meV_per_magnetic_atom": -5.3}, {"order": "parallel spins", "energy_meV_per_magnetic_atom": 0}, {"order": "spins opposed in 1/4 of the Ga–Ga pairs at 5.81 Å and all at 8.08 Å", "energy_meV_per_magnetic_atom": 55}, {"order": "spins opposed in half of the Ga–Ga pairs at 5.81 Å and half at 8.08 Å", "energy_meV_per_magnetic_atom": 61}]}, "ground_state": {"method": "r²SCAN", "program": "dft", "energy_above_hull_meV_per_atom": 56}, "notes_on_the_results": {"notes": ["By their coarse meshes of k-points, the list's energies can be several meV off.", "Spins are parallel out to 5.81 Å, and opposed in all of the Ga–Ga pairs at 8.08 Å and in none at 8.21 Å. The spins form alternating (001) layers, 8.1 Å apart. DFT often gives a metal weak moments that the real one lacks, so this one's may not be real.", "This is the lowest state found from nine collinear starts. The list's distances and energies, per Ga, are from rougher runs with fewer k-points, on the structure relaxed from parallel spins. With the full k-points, and relaxed only where that promised a gain, this state lies 5.6 meV per Ga below parallel spins. Relaxing this order promised next to no gain, so its structure is the one to which the parallel start relaxed. The list leaves out further states, from +84 up."]}}